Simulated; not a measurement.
{"formula": "KBa2RhH8", "space_group": "P-3m1", "property": "orbital make-up of the electronic states", "method": {"name": "r²SCAN, with Löwdin's projections of the states", "program": "our DFT code", "known_error": "In our tests on 61 crystals, our DFT code and VASP agreed within 0.05 eV on a centre and 1 point on a share nine times in ten, but another choice of orbitals often changes a share by 10 to 60% of itself, and typically moves a centre by 0.1 eV, or by 0.3 for an early metal's d and 0.7 for a metal's p."}, "notes": ["Our DFT code projects the states on free atoms' orbitals, made orthogonal by Löwdin's method, and our own script averages over energy, so counts and shares are approximate.", "A shell's centre is the mean energy of the middle 80% of its filled states, over all its element's atoms, and its marks are the means around their 10% and 90% points. Its count includes its share of the bonds, so a formally empty shell has one too.", "Energies are from the valence-band top, and states are counted down to −12 eV, or −17 for K 3p and Ba 5p. A shell may have gaps between its marks, so its centre is a mean and needn't be a level. Weight in a distant band can pull a mark far out, and the centre too.", "The shares of the highest filled and the lowest empty state are means over any states that are degenerate with them. Those within 0.3 eV can differ, since a flatter band nearby can outweigh that state.", "The rest of the states lies in shells that aren't named, such as most elements' outer s, or in no orbital, as between the atoms. Most metals' empty p shells aren't projected on, so their neighbours' counts and shares take in part of that weight.", "The empty d shell of Ba is projected on for the shares, and not for the counts.", "The d shell of Ba is wide enough to take in part of the neighbours' states, so its weight in the filled states can be too high.", "These states are calculated without spin–orbit coupling, which would split Ba 5p.", "The remaining notes are on the crystal's structure and ground state.", "The gap in r²SCAN is typically 20 to 30% too narrow, by our tests."], "values": {"filled_shells": {"K 3p": {"electrons_per_atom": 6.0, "centre_eV": -14.59, "lower_mark_eV": -14.6, "upper_mark_eV": -14.6}, "Ba 5p": {"electrons_per_atom": 6.0, "centre_eV": -12.78, "lower_mark_eV": -13.0, "upper_mark_eV": -12.3}, "Rh 4d": {"electrons_per_atom": 8.3, "centre_eV": -2.71, "lower_mark_eV": -5.3, "upper_mark_eV": -1.9}, "H 1s": {"electrons_per_atom": 1.4, "centre_eV": -2.77, "lower_mark_eV": -5.4, "upper_mark_eV": -1.0}}, "shares_within_0.3_eV_of_the_valence_band_top_percent": {"H 1s": 86, "Ba 5d": 10, "Rh 4d": 1, "the rest": 3}, "shares_within_0.3_eV_of_the_conduction_band_bottom_percent": {"Ba 5d": 56, "Rh 4d": 25, "H 1s": 14, "the rest": 5}, "shares_of_the_highest_filled_state_percent": {"H 1s": 93, "Ba 5d": 4, "the rest": 3}, "shares_of_the_lowest_empty_state_percent": {"Ba 5d": 54, "Rh 4d": 28, "H 1s": 14, "the rest": 4}}, "structure": {"cell": {"a": 5.28, "c": 7.447}, "sites": [["K", "1a", 0, 0, 0], ["Ba", "2d", "1/3", "2/3", 0.2892], ["Rh", "1b", 0, 0, 0.5], ["H", "2d", "1/3", "2/3", 0.9334], ["H", "6i", 0.149, 0.851, 0.626]], "relaxed_in": "r²SCAN", "starting_structure": "a calculated one from the Alexandria database"}, "ground_state": {"method": "r²SCAN", "program": "our DFT code", "energy_above_hull_meV_per_atom": 42, "magnetic_order": "none"}, "notes_on_the_results": {"notes": ["The highest energy at which K 3p holds most of the states is −14.52 eV, and the next band begins 1.45 eV above that. The highest energy at which Ba 5p holds most of the states is −12.57 eV, and the next band begins 6.30 eV above that."]}, "run_times": {"this_property": ["Our DFT code, r²SCAN single point with density of states, 2 runs (12 atoms, 144 k-points, 1,152-point k-mesh for the density of states): 5 s each on 16 vCPUs (AMD EPYC).", "Of these, the runs added for the analysis of the shells (methods run: r²SCAN) used 80 vCPU-seconds.", "Of these, the runs added for the analysis of the band edges (methods run: r²SCAN) used 80 vCPU-seconds.", "A calculation may also rest on runs that weren't added for it."]}}